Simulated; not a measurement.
{"molecule": "Ru(CO)4(N2)", "what": "How tetracarbonyl(dinitrogen)ruthenium ionises, takes up an electron and breaks into ions, in the gas", "formula": "C4N2O4Ru", "ligands": {"CO": "carbonyl", "N2": "dinitrogen"}, "about": "Each species is calculated as one molecule in vacuum, in its lowest form found. Molecules are chosen to fill series, and some have never been made.", "series": ["The ions of M(CO)4(N2), in the gas", "The ions of Ru(CO)4L (L neutral), in the gas", "The ions of Ru(CO)ₙ(N2), in the gas", "Ions by the loss of CO from M(CO)4(N2), in the gas", "Ions by the loss of CO from Ru(CO)4L (L neutral), in the gas", "Ions by the loss of CO from Ru(CO)ₙ(N2), in the gas", "Ions by the loss of N2 from M(CO)4(N2), in the gas", "Ions by the loss of L from Ru(CO)4L (L neutral), in the gas", "Ions by the loss of N2 from Ru(CO)ₙ(N2), in the gas"], "method": {"program": "PySCF 2.15.1, with density fitting. Our own code converges most of its orbitals, by direct minimisation, moves the atoms, and does some of its sums in a faster order.", "structures": "Relaxed in ωB97X-D3(BJ) and def2-TZVP (def2-SVP on C and H past 12 atoms), with core potentials beyond Kr, and with diffuse s and p functions for an anion. Differences of its forces gave the harmonic vibrations. Hirshfeld's charges and spins rest on spherical, spin-restricted Hartree–Fock atoms in their ground configurations, with fractional fillings.", "search": "A neutral's shapes, conformers and spins were searched with the learned potential OrbMol-v2, and then with DFT. Each ion was relaxed in its likely spins, first in def2-SVP, from the neutral's structure, from forms that the potential proposed and, with up to 8 atoms, from stretched and bent ones. It's the lowest form that any start reached, even if its bonds changed. Other isomers weren't searched for, and may lie lower. For Ru(CO)3(N2)⁻, a low form with other bonds that the search had passed over was then tried in ωB97M-V. Whatever its spin, such a further form is given only if, with the shared terms, it's over 0.05 eV below the first in ωB97M-V, and below it in another functional too.", "energies": "Differences of single points on those structures, with all electrons and scalar relativity (X2C), in x2c-TZVPPall with diffuse s, p and d functions (on H, x2c-TZVPall with a diffuse s). Each electronic state is the lowest found in ωB97X-D3(BJ), and the other methods start from it. Open shells are unrestricted, and so is a singlet where that was found to lower it. The main method is ωB97M-V, whose VV10 term is added after convergence, and B2GP-PLYP is a double hybrid. Each species has the spin that is lowest in ωB97M-V, unless all three other functionals put another lower. PBE0, and r²SCAN more so, tend to spread a hole or an extra electron too widely, which makes such ions too stable. An anion counts only if it holds its electron, in ωB97M-V and at its own structure, since the energy of one that doesn't depends on the basis.", "shared_terms": "Every method's value includes the same spin–orbit shift, from two-component X2C with Boettger's screening, in a split-valence basis, with 30% exact and 70% non-collinear Slater exchange, whose spin part is scaled where a transition metal's spin would otherwise change. In tests that scaling itself lowered a state by up to 0.14 eV (2% of an ionisation energy), and which states had it isn't recorded. The shift can also miss much of a degenerate level's lowering, which matters most in small radicals of heavy metals. Adiabatic values and thresholds are for 0 K, with the same unscaled zero-point energies. Vertical ones have none. An affinity is positive where the anion lies below the neutral.", "neutrals_whose_search_was_refined_in_PBE0-D3(BJ)_in_dft": ["Ru(CO)4(N2)", "Ru(CO)3(N2)", "CO", "Ru(CO)4", "N2"]}, "checks_against_measurements": ["On 24 measured vertical ionisation energies of transition metals' compounds (d⁰ and d¹⁰ halides and oxides, metallocenes and two carbonyls), ωB97M-V is off by a mean of 0.22 eV (2.3%), which passes the limit of 5% that was set beforehand, as do its trends. It had no case like this one, so this counts as unchecked.", "On 23 measured adiabatic ionisation energies of transition metals' compounds (small oxides, carbonyls, Cp compounds and three monofluorides), ωB97M-V is off by a mean of 0.22 eV (2.9%), which passes the limit of 5% that was set beforehand, as do its trends. It had no case like this one, so this counts as unchecked.", "On 36 measured adiabatic electron affinities of transition metals' compounds (mostly oxides and carbonyls, with only two halides), ωB97M-V is off by a mean of 0.20 eV (9.8%), which passes the limit of 12% that was set beforehand, as do its trends. It had no case like this one, so this counts as unchecked.", "On 14 measured vertical detachment energies (two thirds of them of metal halides' closed-shell anions), ωB97M-V is off by a mean of 0.13 eV (2.7%), but that is too few to judge. It gave no value for 1 more. Its mean signed error is -2.0%, and its largest is 0.22 eV. Its differences between related molecules are 17% off, and 5 of the 5 that are clearly not zero have the right sign. The other methods' mean errors are PBE0-D3(BJ) 11.1% on 14, r²SCAN-D4 15.0% on 14, B2GP-PLYP-D3(BJ) 5.4% on 14, CCSD(T) 1.2% on 14.", "On 16 measured thresholds of dissociative ionisation (of halomethanes, three hydrides and three carbonyls), ωB97M-V is off by a mean of 0.25 eV (2.1%), which passes the limit of 3% that was set beforehand, as do its trends. It had no case like this one, so this counts as unchecked.", "Vertical affinities and the other thresholds have no check of their own."], "check_of_the_search": "120 of these molecules, of up to 25 atoms, were drawn at random and calculated again from other starts, with twice the search. Of 63 main-group ones, 59 kept their ionisation energies and adiabatic affinity within 0.05 eV (about 0.5% of an ionisation energy), and in 1 a value changed by over 0.2 eV or only one search found the ion. Of 57 with a transition metal, 54 kept their ionisation energies and adiabatic affinity within 0.05 eV (about 0.5% of an ionisation energy), and in none a value changed by over 0.2 eV or only one search found the ion.", "check_in_a_second_code": "Psi4 1.11 repeated ωB97M-V's single points for 56 small molecules drawn at random, from its own first guess and with no search for the electronic state. Of 99 adiabatic ionisation energies and affinities, 88 agree within 0.02 eV (about 0.2% of an ionisation energy, or 1% of an affinity), and 9 differ by over 0.1 eV. In 8 of those Psi4's total energies are the higher, as they would be if it stopped in a higher state. The median difference is 0.3 meV. ", "doubts": ["Some of these results are doubtful; see the notes after them."], "ionisation": {"vertical_ionisation_energy": {"eV": {"ωB97M-V": 8.22, "PBE0-D3(BJ)": 8.41, "r²SCAN-D4": 8.51, "B2GP-PLYP-D3(BJ)": 8.62}, "agreement": "They agree on its sign, and span 0.40 eV (5% of ωB97M-V's).", "of_which_eV": {"spin–orbit": -0.04}}, "adiabatic_ionisation_energy": {"eV": {"ωB97M-V": 7.1, "PBE0-D3(BJ)": 7.45, "r²SCAN-D4": 7.69, "B2GP-PLYP-D3(BJ)": 7.7}, "agreement": "They agree on its sign, and span 0.60 eV (8% of ωB97M-V's).", "of_which_eV": {"zero-point": -0.01, "spin–orbit": 0.0}}, "the_ion's_relaxation_from_the_neutral's_structure_in_ωB97M-V_eV": -1.15, "the_orbital_that_is_emptied_in_ωB97M-V": {"percent_on": {"Ru 4d": 52, "C 2p": 19, "O 2p": 14, "C 2s": 10, "beyond the free atoms' filled and partly filled shells": 4}, "rms_radius_Å": 1.8, "without_that_electron_it_is_a": "doublet"}}, "attachment": {"adiabatic_electron_affinity": {"the_ion_is": "loosely held pieces", "eV": {"ωB97M-V": 1.49, "PBE0-D3(BJ)": 1.63, "r²SCAN-D4": 1.76, "B2GP-PLYP-D3(BJ)": 1.71}, "agreement": "They agree on its sign, and span 0.27 eV (18% of ωB97M-V's).", "of_which_eV": {"zero-point": 0.1, "spin–orbit": 0.0}}, "anion's_vertical_detachment_energy": {"the_ion_is": "loosely held pieces", "eV": {"ωB97M-V": 2.74, "PBE0-D3(BJ)": 2.93, "r²SCAN-D4": 3.02, "B2GP-PLYP-D3(BJ)": 3.09}, "agreement": "They agree on its sign, and span 0.35 eV (13% of ωB97M-V's).", "of_which_eV": {"spin–orbit": -0.01}}, "the_extra_electron's_orbital_in_the_relaxed_anion_in_ωB97M-V": {"percent_on": {"Ru 4d": 35, "C 2p": 30, "O 2p": 14, "C 2s": 11, "beyond the free atoms' filled and partly filled shells": 7}, "rms_radius_Å": 1.9, "without_that_electron_it_is_a": "singlet"}, "notes": ["At the neutral's structure, Ru(CO)4(N2)⁻ isn't bound in these calculations, so no vertical affinity is given.", "Ru(CO)4(N2)⁻ has 1 stretched or broken Ru–N bond (4.26 Å). Without the long bond, its pieces are C4O4Ru (Hirshfeld charge -0.99) and N2 (Hirshfeld charge -0.01).", "A spectrum is unlikely to show the adiabatic value, since that form is so unlike the neutral, and a barrier may lie between them."]}, "breaking": {"a_threshold_is": "The least energy that an electron has to bring, for two parts at rest in their lowest forms. An ion can appear later than that, since no barrier or rate of breaking is calculated, and attachment happens only at the molecule's resonances, which aren't calculated either. A negative threshold means that the step gives out energy. To break a bond into neutrals or an ion pair, an electron usually has to excite the molecule first, which can take several eV more than the energy given. Only the breaks that are listed were calculated, and another, such as one within a ligand or the loss of H2 or HX, may need less.", "breaks": [{"parts": [{"species": "Ru(CO)3(N2)", "name": "tricarbonyl(dinitrogen)ruthenium", "spins": {"Ru(CO)3(N2)": "singlet", "Ru(CO)3(N2)⁺": "doublet", "Ru(CO)3(N2)⁻": "doublet"}, "in_ωB97M-V_eV": {"adiabatic ionisation energy": 7.01, "adiabatic electron affinity": 1.34}}, {"species": "CO", "name": "carbon monoxide", "spins": {"CO": "singlet", "CO⁺": "doublet"}, "in_ωB97M-V_eV": {"adiabatic ionisation energy": 14.21}, "notes": ["No form of CO⁻ was found that holds its electron and lies less than 1 eV above CO, in ωB97X-D3(BJ) and without zero-point energy."]}], "thresholds": [{"bond dissociation energy at 0 K": "Ru(CO)4(N2) → Ru(CO)3(N2) + CO", "eV": {"ωB97M-V": 1.11, "PBE0-D3(BJ)": 1.26, "r²SCAN-D4": 1.32, "B2GP-PLYP-D3(BJ)": 1.21}, "agreement": "They agree on its sign, and span 0.21 eV (19% of ωB97M-V's).", "of_which_eV": {"zero-point": -0.09, "spin–orbit": 0.0}}, {"dissociative ionisation": "e⁻ + Ru(CO)4(N2) → Ru(CO)3(N2)⁺ + CO + 2 e⁻", "eV": {"ωB97M-V": 8.12, "PBE0-D3(BJ)": 8.62, "r²SCAN-D4": 8.94, "B2GP-PLYP-D3(BJ)": 8.89}, "agreement": "They agree on its sign, and span 0.82 eV (10% of ωB97M-V's).", "of_which_eV": {"zero-point": -0.08, "spin–orbit": 0.0}, "dissociation_energy_of_Ru(CO)4(N2)⁺_into_these_in_ωB97M-V_eV": 1.02}, {"dissociative ionisation": "e⁻ + Ru(CO)4(N2) → Ru(CO)3(N2) + CO⁺ + 2 e⁻", "eV": {"ωB97M-V": 15.32, "PBE0-D3(BJ)": 15.23, "r²SCAN-D4": 15.15, "B2GP-PLYP-D3(BJ)": 15.24}, "agreement": "They agree on its sign, and span 0.17 eV (1% of ωB97M-V's).", "of_which_eV": {"zero-point": -0.08, "spin–orbit": 0.0}, "dissociation_energy_of_Ru(CO)4(N2)⁺_into_these_in_ωB97M-V_eV": 8.22}, {"dissociative attachment": "e⁻ + Ru(CO)4(N2) → Ru(CO)3(N2)⁻ + CO", "eV": {"ωB97M-V": -0.23, "PBE0-D3(BJ)": -0.38, "r²SCAN-D4": -0.54, "B2GP-PLYP-D3(BJ)": -0.45}, "agreement": "They agree on its sign, and span 0.31 eV (135% of ωB97M-V's).", "of_which_eV": {"zero-point": -0.13, "spin–orbit": 0.0}, "dissociation_energy_of_Ru(CO)4(N2)⁻_into_these_in_ωB97M-V_eV": 1.26}, {"ion pair": "e⁻ + Ru(CO)4(N2) → Ru(CO)3(N2)⁻ + CO⁺ + e⁻", "eV": {"ωB97M-V": 13.98, "PBE0-D3(BJ)": 13.6, "r²SCAN-D4": 13.29, "B2GP-PLYP-D3(BJ)": 13.57}, "agreement": "They agree on its sign, and span 0.69 eV (5% of ωB97M-V's).", "of_which_eV": {"zero-point": -0.12, "spin–orbit": 0.0}}]}, {"parts": [{"species": "Ru(CO)4", "name": "tetracarbonylruthenium", "spins": {"Ru(CO)4": "singlet", "Ru(CO)4⁺": "doublet", "Ru(CO)4⁻": "doublet"}, "in_ωB97M-V_eV": {"adiabatic ionisation energy": 7.14, "adiabatic electron affinity": 1.7}}, {"species": "N2", "name": "nitrogen", "spins": {"N2": "singlet", "N2⁺": "doublet"}, "in_ωB97M-V_eV": {"adiabatic ionisation energy": 15.95}, "notes": ["No form of N2⁻ was found that holds its electron and lies less than 1 eV above N2, in ωB97X-D3(BJ) and without zero-point energy."]}], "thresholds": [{"bond dissociation energy at 0 K": "Ru(CO)4(N2) → Ru(CO)4 + N2", "eV": {"ωB97M-V": 0.3, "PBE0-D3(BJ)": 0.36, "r²SCAN-D4": 0.44, "B2GP-PLYP-D3(BJ)": 0.36}, "agreement": "They agree on its sign, and span 0.14 eV (47% of ωB97M-V's).", "of_which_eV": {"zero-point": -0.07, "spin–orbit": 0.0}}, {"dissociative ionisation": "e⁻ + Ru(CO)4(N2) → Ru(CO)4⁺ + N2 + 2 e⁻", "eV": {"ωB97M-V": 7.44, "PBE0-D3(BJ)": 7.84, "r²SCAN-D4": 8.15, "B2GP-PLYP-D3(BJ)": 8.15}, "agreement": "They agree on its sign, and span 0.71 eV (10% of ωB97M-V's).", "of_which_eV": {"zero-point": -0.06, "spin–orbit": 0.0}, "dissociation_energy_of_Ru(CO)4(N2)⁺_into_these_in_ωB97M-V_eV": 0.34}, {"dissociative ionisation": "e⁻ + Ru(CO)4(N2) → Ru(CO)4 + N2⁺ + 2 e⁻", "eV": {"ωB97M-V": 16.25, "PBE0-D3(BJ)": 16.1, "r²SCAN-D4": 16.0, "B2GP-PLYP-D3(BJ)": 15.93}, "agreement": "They agree on its sign, and span 0.32 eV (2% of ωB97M-V's).", "of_which_eV": {"zero-point": -0.08, "spin–orbit": 0.0}, "dissociation_energy_of_Ru(CO)4(N2)⁺_into_these_in_ωB97M-V_eV": 9.15}, {"dissociative attachment": "e⁻ + Ru(CO)4(N2) → Ru(CO)4⁻ + N2", "eV": {"ωB97M-V": -1.4, "PBE0-D3(BJ)": -1.56, "r²SCAN-D4": -1.69, "B2GP-PLYP-D3(BJ)": -1.6}, "agreement": "They agree on its sign, and span 0.29 eV (21% of ωB97M-V's).", "of_which_eV": {"zero-point": -0.11, "spin–orbit": 0.0}, "dissociation_energy_of_Ru(CO)4(N2)⁻_into_these_in_ωB97M-V_eV": 0.09}, {"ion pair": "e⁻ + Ru(CO)4(N2) → Ru(CO)4⁻ + N2⁺ + e⁻", "eV": {"ωB97M-V": 14.55, "PBE0-D3(BJ)": 14.17, "r²SCAN-D4": 13.87, "B2GP-PLYP-D3(BJ)": 13.97}, "agreement": "They agree on its sign, and span 0.68 eV (5% of ωB97M-V's).", "of_which_eV": {"zero-point": -0.12, "spin–orbit": 0.0}}]}], "notes": ["In ωB97M-V the lowest dissociative ionisation here is e⁻ + Ru(CO)4(N2) → Ru(CO)4⁺ + N2 + 2 e⁻, at 7.44 eV. It's the lowest in the other methods too.", "In ωB97M-V the lowest dissociative attachment here is e⁻ + Ru(CO)4(N2) → Ru(CO)4⁻ + N2, at -1.40 eV. It's the lowest in the other methods too."]}, "structures": [{"species": "Ru(CO)4(N2)", "spin": "singlet", "in_ωB97X-D3(BJ)": {"parts": [{"part": "Ru", "count": 1, "Hirshfeld_charge_e": 0.2}, {"part": "CO", "count": 3, "distances_Å": {"Ru–C": 1.953}, "Hirshfeld_charge_e": -0.09}, {"part": "CO", "count": 1, "distances_Å": {"Ru–C": 1.881}, "Hirshfeld_charge_e": -0.02}, {"part": "N2", "count": 1, "distances_Å": {"Ru–N": 2.073}, "Hirshfeld_charge_e": 0.08}], "angles_degrees": {"C–Ru–C": [90, 120], "C–Ru–N": [90, 180]}, "zero_point_energy_eV": 1.125, "atoms_Å": "Ru 0.000 0.000 0.000; C -0.506 1.319 1.350; O -0.766 2.087 2.149; C 0.731 0.595 -1.711; O 1.189 0.942 -2.694; C -0.195 -1.907 0.374; O -0.274 -3.020 0.606; C 1.738 -0.051 0.716; O 2.789 -0.082 1.148; N -1.916 0.052 -0.790; N -2.926 0.078 -1.207"}}, {"species": "Ru(CO)4(N2)⁺", "spin": "doublet", "⟨S²⟩_in_ωB97M-V": 0.75, "spins_relaxed": ["doublet", "quartet"], "starts_relaxed": {"by the learned potential": 23, "by DFT": 4}, "in_ωB97X-D3(BJ)": {"parts": [{"part": "Ru", "count": 1, "Hirshfeld_charge_e": 0.34, "Hirshfeld_spin": 0.85}, {"part": "CO", "count": 4, "distances_Å": {"Ru–C": 1.997}, "Hirshfeld_charge_e": 0.13, "Hirshfeld_spin": 0.03}, {"part": "N2", "count": 1, "distances_Å": {"Ru–N": 2.286}, "Hirshfeld_charge_e": 0.14, "Hirshfeld_spin": 0.04}], "angles_degrees": {"C–Ru–C": [90, 173], "C–Ru–N": [94]}, "zero_point_energy_eV": 1.111, "atoms_Å": "Ru 0.000 0.000 0.000; C 1.925 -0.474 -0.237; O 3.007 -0.750 -0.357; C 0.527 1.508 1.199; O 0.821 2.347 1.884; C -1.919 0.324 0.448; O -2.995 0.497 0.713; C -0.520 -1.650 -0.997; O -0.813 -2.584 -1.545; N -0.060 1.318 -1.866; N -0.087 1.947 -2.756"}}, {"species": "Ru(CO)4(N2)⁻", "spin": "doublet", "⟨S²⟩_in_ωB97M-V": 0.75, "starts_relaxed": {"by the learned potential": 18, "by DFT": 2}, "in_ωB97X-D3(BJ)": {"parts": [{"part": "Ru", "count": 1, "Hirshfeld_charge_e": 0.07, "Hirshfeld_spin": 0.54}, {"part": "CO", "count": 3, "distances_Å": {"Ru–C": 1.922}, "Hirshfeld_charge_e": -0.28, "Hirshfeld_spin": 0.13}, {"part": "CO", "count": 1, "distances_Å": {"Ru–C": 1.857}, "Hirshfeld_charge_e": -0.22, "Hirshfeld_spin": 0.06}, {"part": "N2", "count": 1, "distances_Å": {"Ru–N": 4.264}, "Hirshfeld_charge_e": -0.01, "Hirshfeld_spin": 0.0}], "angles_degrees": {"C–Ru–C": [97, 116, 119, 120], "C–Ru–N": [58, 59, 102, 161]}, "zero_point_energy_eV": 1.022, "atoms_Å": "Ru 0.000 0.000 0.000; C 0.710 1.343 1.177; O 1.199 2.119 1.884; C -0.222 0.396 -1.861; O -0.311 0.571 -3.002; C -1.108 -1.388 0.717; O -1.726 -2.281 1.120; C 1.550 -1.009 -0.163; O 2.515 -1.638 -0.265; N -2.727 -2.208 -2.423; N -1.835 -2.817 -2.574"}}], "notes_on_the_results": {"doubts": ["ωB97M-V lies 0.50 eV outside the other functionals' range for e⁻ + Ru(CO)4(N2) → Ru(CO)3(N2)⁺ + CO + 2 e⁻ (and over 0.3 eV for the adiabatic ionisation energy and 3 more thresholds), so the main value is unsure. In smaller compounds of transition metals where it did so, CCSD(T) usually lay towards the others."]}, "run_times": ["ωB97X-D3(BJ) relaxations of a neutral species, with its vibrations, and its single points in four functionals and with spin–orbit coupling, and its ions at that structure, its Hartree–Fock orbitals and its dipole in small fields, in PySCF, 3 runs (9 to 11 atoms): 1,235 to 2,092 s each on 8 vCPUs (AMD EPYC).", "search over the ions' shapes, conformers and spins, with the learned potential OrbMol-v2, 3 runs (9 to 11 atoms): 23 to 81 s each on 4 vCPUs (AMD EPYC, Intel Xeon).", "ωB97X-D3(BJ) relaxations of a cation, with its vibrations, and its single points in four functionals and with spin–orbit coupling, in PySCF, 3 runs (9 to 11 atoms): 1,499 to 2,602 s each on 8 vCPUs (AMD EPYC).", "ωB97X-D3(BJ) relaxations of an anion, with its vibrations, and its single points in four functionals and with spin–orbit coupling, in PySCF, 3 runs (9 to 11 atoms): 1,226 to 3,443 s each on 8 vCPUs (AMD EPYC, Intel Xeon).", "ωB97X-D3(BJ) relaxations of an anion, with a single point in ωB97M-V, in PySCF (9 atoms): 107 s on 8 vCPUs (AMD EPYC).", "ωB97X-D3(BJ) relaxations of a neutral species, with its vibrations, and its single points in four functionals and with spin–orbit coupling, and its ions at that structure, its Hartree–Fock orbitals and its dipole in small fields, in PySCF, 2 runs (2 atoms): 21 to 27 s each on 4 vCPUs (AMD EPYC).", "ωB97X-D3(BJ) relaxations of a cation, with its vibrations, and its single points in four functionals and with spin–orbit coupling, in PySCF, 2 runs (2 atoms): 26 to 27 s each on 4 vCPUs (AMD EPYC).", "ωB97X-D3(BJ) relaxations of an anion, in PySCF, 2 runs (2 atoms): 14 s each on 4 vCPUs (AMD EPYC)."]}